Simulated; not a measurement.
{"material": "amorphous SiO₂/largely crystalline HfO₂ with an oxide layer of 50% Al and 50% Mg", "family": "dipole layers between amorphous silica and largely crystalline hafnia", "design": {"dopant": "Al", "codopant": "Mg", "share": 50}, "added_cations_1e14_per_cm2": {"Al": 3.63, "Mg": 3.63}, "method": "Learned potentials made this structure. NEP89 quenched the two films, and PET-MAD relaxed them, and then, with every mass set to 25 u, melted the middle of the stack at 5000 K, held it at 3200 K for 4.5 ps, cooled it to 1400 K in 9 ps and then to 100 K, and relaxed it. r²SCAN at 500 eV (PAW, Γ point, dipole correction) then relaxed it for up to 12 steps, towards 0.12 eV/Å. Atoms tagged 0 stayed where the potentials put them, and those tagged 2 moved as one body. The undoped stacks' and crystalline oxides' values were calculated beforehand in the DFT code, with the same PAW files. A threshold shift is the vacuum step of a blank, which is the same stack with a layer of HfO₂, less this stack's.", "check_against_measurements": "This method missed its check: for six elements, differences between mean shifts were 0.32 V off, where 0.25 was allowed and predicting no change gives 0.44. That supports a large change's direction, and not its size. The other quantities are unchecked. Measured with Al alone, in other stacks: +40 mV for each 10¹⁴/cm² (Suarez-Segovia et al., IEEE Electron Device Letters), and +0.12 V for 0.56 nm of its oxide (Zheng et al., IEEE Transactions on Electron Devices, 2022).", "limits": "There is no silicon channel, gate metal or fixed charge, and the layer was put at the interface by hand. The potentials have no explicit long-range electrostatics. PET-MAD's energies favour large dipoles more than r²SCAN's do, so it probably exaggerates differences between layers. The slab's free faces can set its gap. The melt's height is fixed by an assumed volume for each oxide, which the added thickness mostly repeats.", "note": "This is one small glass. Its step scatters from glass to glass by 0.6 to 1.2 V, depending on the layer, so only the mean of many is a prediction. A state's shares are as the DFT code divides it among the atoms, and another division would give other shares.", "zero_of_the_shifts": "The blank only adds HfO₂ to HfO₂, which should shift nothing, yet its vacuum step lies 0.26 ± 0.05 V from that of the stack with no layer, for an unknown cause. So the zero of these shifts is unsure by about that much, and those from the blank were mostly more negative than the measured ones.", "threshold_shift_of_all_cells_V": {"mean": -0.264, "standard_error": 0.083, "cells": 128, "mean_from_the_stack_with_no_layer": 0.0}, "r2SCAN": {"vacuum_step_hafnia_less_silica_eV": -1.783, "slab_gap_eV": 4.244, "highest_filled_state_shares": {"Si": 0.03, "O": 0.95, "Hf": 0.01, "Al": 0.01, "Mg": 0.0}, "lowest_empty_state_shares": {"Si": 0.0, "O": 0.4, "Hf": 0.6, "Al": 0.0, "Mg": 0.0}, "threshold_shift_V": -0.0, "largest_force_left_eV_per_angstrom": 0.101, "dopants": {"Al": {"effective_coordination_number": 3.87, "oxygen_bond_angstrom": 1.765, "share_of_its_oxygens_on_Si": 0.62, "share_of_its_oxygens_on_Hf": 0.44}, "Mg": {"effective_coordination_number": 4.35, "oxygen_bond_angstrom": 2.05, "share_of_its_oxygens_on_Si": 0.36, "share_of_its_oxygens_on_Hf": 0.71}}, "Si_O_Si_bridges": 40, "oxygens_on_one_Si": 16, "O_O_bonds": 0}, "structure_from_the_learned_potentials": {"cell_angstrom": [10.5, 10.5, 28.0], "elements": "Si Si Si O O Si O Si O O O O O Si O Si O Si O O O Si O O Si O O O O O Si Si Si O Si Si O Si O O O O Si O Si O O O O O Si Si O O O Si Si O O O Si O O Si O O O O O O O O O O Hf O Hf Hf Hf O O Hf O O O O O O Hf Hf O Hf Hf O O Hf Hf O O Hf Hf Hf O O O Hf O Hf O Hf Hf O O O O O Hf O O Hf O O O O O O O O O O Hf O O O O O Hf O O Hf O O O Hf Al O O Mg Mg Al O O Al O O Mg O O O Al O Mg", "tags": "011111111000010101011101111100100011001111100111110000000001000010010111211122221121122112212122121221212111221211121122111121211211222121222221111111111111111111", "positions_angstrom": [[6.223, 4.49, 6.403], [6.162, 4.314, 9.493], [8.469, 2.672, 10.62], [3.8, 2.897, 12.265], [0.739, 9.584, 13.184], [1.048, 5.594, 10.863], [0.937, 4.907, 9.378], [0.482, 10.035, 14.71], [1.485, 7.098, 10.487], [4.187, 0.811, 5.752], [7.568, 8.087, 5.854], [6.368, 3.982, 7.93], [7.666, 4.291, 5.655], [3.075, 4.138, 12.981], [9.73, 7.758, 7.335], [4.756, 2.219, 11.2], [4.166, 2.169, 7.946], [6.375, 10.471, 11.982], [9.373, 4.705, 7.589], [6.81, 9.272, 15.833], [3.871, 5.768, 19.157], [6.904, 7.453, 19.329], [4.89, 8.663, 6.207], [5.161, 9.69, 12.671], [4.764, 8.126, 12.506], [5.567, 5.804, 9.549], [5.014, 7.775, 10.954], [6.708, 9.838, 10.539], [3.679, 10.112, 8.046], [10.27, 10.38, 7.062], [7.388, 0.011, 9.228], [9.988, 9.17, 8.076], [6.169, 7.696, 6.663], [6.127, 0.39, 8.228], [5.116, 7.346, 9.383], [2.659, 1.564, 14.365], [9.416, 6.224, 5.305], [9.2, 7.764, 5.8], [9.796, 3.147, 9.869], [2.207, 3.258, 14.175], [9.296, 4.983, 16.574], [10.154, 5.595, 11.718], [2.155, 8.334, 9.657], [8.571, 9.499, 8.753], [10.389, 3.931, 8.602], [3.263, 8.136, 13.202], [7.957, 1.434, 9.708], [7.461, 3.966, 10.427], [3.547, 7.66, 8.921], [7.649, 10.183, 12.946], [9.216, 4.729, 5.959], [3.746, 9.859, 6.426], [6.428, 7.874, 8.286], [5.076, 3.48, 5.797], [2.205, 9.547, 5.885], [0.645, 10.102, 5.729], [0.906, 2.618, 6.06], [0.977, 9.071, 8.696], [0.717, 1.18, 5.257], [5.04, 3.384, 10.151], [3.995, 2.358, 6.326], [5.842, 6.102, 6.364], [2.51, 2.918, 5.934], [4.596, 0.791, 8.708], [4.273, 0.968, 10.273], [0.59, 2.769, 7.68], [10.373, 3.712, 5.383], [2.547, 9.404, 10.776], [10.183, 8.895, 5.034], [4.188, 5.096, 13.644], [6.049, 1.567, 11.96], [2.14, 4.888, 11.888], [9.712, 4.716, 21.144], [8.502, 3.602, 19.073], [9.634, 5.278, 18.519], [8.666, 2.215, 17.002], [0.963, 0.581, 21.437], [6.212, 8.489, 22.534], [2.708, 3.243, 22.536], [6.212, 9.963, 21.144], [4.799, 3.408, 18.924], [9.737, 1.878, 18.704], [6.212, 1.991, 20.951], [0.821, 0.608, 19.322], [7.823, 8.746, 19.4], [4.46, 1.946, 22.909], [0.962, 1.951, 22.909], [4.431, 0.285, 19.46], [6.673, 2.589, 18.782], [9.712, 3.245, 22.536], [2.713, 9.966, 21.15], [2.746, 10.331, 18.692], [6.209, 3.241, 22.536], [0.827, 5.851, 14.509], [0.962, 7.199, 22.91], [9.715, 8.494, 22.538], [4.914, 5.358, 17.378], [2.712, 1.993, 20.951], [9.585, 7.341, 17.941], [4.462, 0.579, 21.436], [4.46, 5.828, 21.429], [9.812, 8.966, 18.968], [6.215, 7.239, 20.947], [3.048, 4.358, 17.028], [7.958, 1.946, 22.907], [7.829, 0.39, 16.363], [7.817, 6.08, 19.36], [2.835, 3.454, 18.805], [7.963, 7.196, 22.903], [0.961, 5.832, 21.433], [7.944, 3.632, 15.664], [0.958, 4.393, 22.962], [0.989, 5.556, 19.395], [0.818, 8.718, 15.61], [6.508, 4.046, 17.102], [4.46, 4.387, 22.957], [9.496, 5.492, 13.567], [3.424, 7.132, 16.732], [9.718, 1.995, 20.952], [2.713, 8.492, 22.536], [6.102, 1.262, 17.261], [0.583, 3.384, 17.965], [9.416, 0.123, 14.772], [7.953, 1.053, 19.36], [7.96, 4.389, 22.958], [2.967, 1.706, 17.832], [9.714, 9.966, 21.149], [9.418, 10.324, 17.593], [5.616, 6.274, 15.774], [6.211, 4.713, 21.144], [2.276, 6.824, 18.362], [1.018, 6.057, 16.956], [4.463, 7.194, 22.902], [2.711, 7.243, 20.949], [9.723, 7.245, 20.95], [3.992, 1.655, 15.247], [7.961, 5.828, 21.431], [1.485, 8.62, 18.786], [2.709, 4.715, 21.147], [7.962, 0.578, 21.436], [4.464, 9.636, 22.961], [7.96, 9.638, 22.962], [0.964, 9.641, 22.966], [0.886, 4.329, 15.918], [8.522, 1.137, 13.492], [8.911, 7.192, 14.374], [8.79, 2.202, 12.134], [2.265, 7.377, 14.998], [7.46, 8.478, 14.138], [2.323, 9.641, 12.46], [7.521, 1.812, 14.787], [3.859, 9.856, 17.043], [5.778, 5.725, 14.138], [2.85, 0.694, 13.044], [5.798, 7.283, 18.205], [10.064, 7.222, 16.017], [5.923, 7.319, 13.339], [7.359, 4.846, 14.069], [9.824, 3.706, 14.6], [4.383, 1.042, 16.801], [1.379, 0.871, 15.162], [5.16, 8.308, 16.607]]}, "structure_after_r2SCAN": {"cell_angstrom": [10.5, 10.5, 28.0], "elements": "Si Si Si O O Si O Si O O O O O Si O Si O Si O O O Si O O Si O O O O O Si Si Si O Si Si O Si O O O O Si O Si O O O O O Si Si O O O Si Si O O O Si O O Si O O O O O O O O O O Hf O Hf Hf Hf O O Hf O O O O O O Hf Hf O Hf Hf O O Hf Hf O O Hf Hf Hf O O O Hf O Hf O Hf Hf O O O O O Hf O O Hf O O O O O O O O O O Hf O O O O O Hf O O Hf O O O Hf Al O O Mg Mg Al O O Al O O Mg O O O Al O Mg", "tags": "011111111000010101011101111100100011001111100111110000000001000010010111211122221121122112212122121221212111221211121122111121211211222121222221111111111111111111", "positions_angstrom": [[6.223, 4.49, 6.403], [6.181, 4.357, 9.478], [8.484, 2.714, 10.572], [3.858, 2.988, 12.234], [0.739, 9.764, 13.042], [1.07, 5.64, 10.767], [0.959, 4.947, 9.296], [0.514, 10.205, 14.576], [1.526, 7.146, 10.465], [4.187, 0.811, 5.752], [7.568, 8.087, 5.854], [6.368, 3.982, 7.93], [7.666, 4.291, 5.655], [3.114, 4.25, 12.88], [9.73, 7.758, 7.335], [4.782, 2.272, 11.164], [4.166, 2.169, 7.946], [6.409, 10.572, 11.945], [9.373, 4.705, 7.589], [6.825, 9.459, 15.707], [3.845, 6.036, 18.947], [6.894, 7.734, 19.112], [4.89, 8.663, 6.207], [5.169, 9.82, 12.62], [4.768, 8.266, 12.41], [5.58, 5.84, 9.574], [5.014, 7.905, 10.868], [6.751, 9.903, 10.529], [3.679, 10.112, 8.046], [10.27, 10.38, 7.062], [7.41, 0.05, 9.203], [9.988, 9.17, 8.076], [6.169, 7.696, 6.663], [6.127, 0.39, 8.228], [5.118, 7.369, 9.341], [2.694, 1.708, 14.22], [9.416, 6.224, 5.305], [9.2, 7.764, 5.8], [9.845, 3.175, 9.888], [2.228, 3.394, 14.066], [9.285, 5.224, 16.375], [10.158, 5.658, 11.582], [2.187, 8.357, 9.604], [8.571, 9.499, 8.753], [10.389, 3.931, 8.602], [3.266, 8.276, 13.1], [7.987, 1.486, 9.637], [7.492, 4.014, 10.386], [3.552, 7.646, 8.858], [7.68, 10.279, 12.899], [9.216, 4.729, 5.959], [3.746, 9.859, 6.426], [6.428, 7.874, 8.286], [5.076, 3.48, 5.797], [2.205, 9.547, 5.885], [0.645, 10.102, 5.729], [0.906, 2.618, 6.06], [0.977, 9.071, 8.696], [0.717, 1.18, 5.257], [5.057, 3.422, 10.108], [3.995, 2.358, 6.326], [5.842, 6.102, 6.364], [2.51, 2.918, 5.934], [4.596, 0.791, 8.708], [4.294, 1.002, 10.272], [0.59, 2.769, 7.68], [10.373, 3.712, 5.383], [2.596, 9.46, 10.68], [10.183, 8.895, 5.034], [4.215, 5.238, 13.517], [6.098, 1.665, 11.91], [2.163, 4.934, 11.774], [9.72, 5.034, 20.936], [8.507, 3.882, 18.879], [9.638, 5.538, 18.305], [8.644, 2.44, 16.857], [0.971, 0.899, 21.229], [6.22, 8.807, 22.326], [2.716, 3.561, 22.328], [6.22, 10.281, 20.937], [4.802, 3.689, 18.721], [9.752, 2.143, 18.522], [6.219, 2.309, 20.743], [0.863, 0.929, 19.136], [7.811, 9.028, 19.174], [4.468, 2.264, 22.701], [0.97, 2.269, 22.701], [4.443, 0.609, 19.255], [6.686, 2.86, 18.575], [9.72, 3.563, 22.328], [2.721, 10.284, 20.942], [2.751, 10.602, 18.515], [6.217, 3.56, 22.328], [0.86, 6.007, 14.33], [0.97, 7.517, 22.702], [9.723, 8.812, 22.33], [4.916, 5.586, 17.191], [2.72, 2.311, 20.743], [9.59, 7.596, 17.745], [4.47, 0.897, 21.228], [4.467, 6.146, 21.222], [9.824, 9.19, 18.8], [6.223, 7.558, 20.739], [3.049, 4.588, 16.819], [7.966, 2.264, 22.699], [7.83, 0.579, 16.254], [7.816, 6.369, 19.156], [2.837, 3.701, 18.608], [7.971, 7.514, 22.695], [0.969, 6.15, 21.225], [7.961, 3.808, 15.484], [0.966, 4.711, 22.755], [0.991, 5.851, 19.201], [0.847, 8.88, 15.454], [6.519, 4.264, 16.904], [4.468, 4.705, 22.749], [9.516, 5.638, 13.424], [3.427, 7.341, 16.512], [9.726, 2.313, 20.745], [2.72, 8.81, 22.328], [6.11, 1.484, 17.106], [0.597, 3.636, 17.784], [9.461, 0.29, 14.689], [7.958, 1.323, 19.171], [7.968, 4.707, 22.751], [2.981, 1.959, 17.626], [9.722, 10.284, 20.941], [9.461, 10.574, 17.456], [5.655, 6.476, 15.6], [6.219, 5.031, 20.936], [2.272, 7.093, 18.143], [1.009, 6.265, 16.786], [4.471, 7.512, 22.695], [2.718, 7.561, 20.741], [9.73, 7.563, 20.742], [4.048, 1.811, 15.065], [7.968, 6.146, 21.224], [1.484, 8.89, 18.596], [2.717, 5.033, 20.94], [7.97, 0.896, 21.228], [4.472, 9.954, 22.753], [7.968, 9.956, 22.754], [0.972, 9.959, 22.758], [0.921, 4.52, 15.754], [8.552, 1.233, 13.417], [8.941, 7.353, 14.197], [8.826, 2.272, 12.077], [2.269, 7.536, 14.805], [7.466, 8.599, 14.041], [2.329, 9.771, 12.337], [7.535, 1.955, 14.664], [3.862, 10.074, 16.891], [5.805, 5.874, 13.984], [2.864, 0.817, 12.91], [5.774, 7.531, 18.013], [10.07, 7.404, 15.834], [5.947, 7.462, 13.206], [7.379, 5.001, 13.888], [9.852, 3.862, 14.47], [4.407, 1.253, 16.641], [1.427, 1.021, 15.036], [5.139, 8.528, 16.399]]}, "run_times": ["melt and quench of 2 cells with the learned potential PET-MAD, 64 runs (162 atoms): 2,383 to 5,736 s each on 4 vCPUs (AMD EPYC, Intel Xeon).", "r²SCAN relaxation, 128 runs (162 atoms): 90 to 1,083 s each on 16 vCPUs (AMD EPYC, Intel Xeon).", "HSE06 single point, 4 runs (162 atoms): 473 to 665 s each on 16 vCPUs (AMD EPYC, Intel Xeon)."]}